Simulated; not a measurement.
{"material": "I4/mmm WSi₂(001) on I4/mcm Co₂B(101)", "family": "joints between two conductors", "design": {"substrate": "Co2B", "film": "WSi2", "fit": 1}, "method": "One abrupt interface between two stoichiometric slabs in vacuum, at 0 K, with the film strained to the substrate. Indices are on the axes of each space group's standard setting. Each crystal was relaxed beforehand in r²SCAN+rVV10 in VASP. The learned potential PET-MAD ranked its faces and endings, and with D3 chose the arrangement, and but for magnetic metals and some other magnets set the film's thinning and inner displacements and each slab's far face, which DFT holds as they are. r²SCAN+rVV10 in our DFT code (PAW, 480 eV, dipole correction) relaxed up to 6 Å on each side of the interface, and the same atoms of each slab alone, for up to three pairs of endings. The values are those of the pair with the highest work of separation less the cost of its two cuts, which is the potential's less what the bare slabs gain in DFT.", "check_against_measurements": {"summary": "The works were compared with published values for 30 pairs. The 6 pairs of solid elements, whose values rest on estimated surface energies, were 0.27 J/m² off (root mean square), but the 24 of a metal on a carbide, nitride or boride, mostly measured as liquid drops and then raised by 28% (the median by which the solid metals' calculated surface energies exceed their liquids' measured surface tensions), were 1.3 J/m² too high on average, and their differences hardly beat predicting none (1.15 against 1.26 J/m²). The work functions of 41 faces, nearly all of elements, were 0.31 eV off, and 0.11 eV too low on average. Works between other compounds, and the distance, are unchecked. About a fifth of the library was added after this comparison: most of its magnets, ordered alloys and semimetals, every crystal of over 24 atoms, and those with Pr, Nd or a noble gas.", "properties": {"work of separation": {"bar": "missed, with an error in a change of 1.18 J/m², against a bar of 0.45 and 1.44 for predicting no change", "least_change_taken_as_resolved": "1.45 J/m²"}, "contact potential": {"bar": "missed, with an error in a change of 0.41 eV, against a bar of 0.30 and 0.82 for predicting no change", "least_change_taken_as_resolved": "0.45 eV"}}}, "warnings": ["Nothing tests how far the two crystals would react in time, or whether this interface could be grown. Other faces, endings or oxygen contents can give very different values."], "substrate": {"formula": "Co2B", "space_group": "I4/mcm", "lattice_lengths_A": [4.914, 4.914, 4.244], "face": "(101)", "cells_in_the_ending": 1, "outer_planes_before_relaxing": "CoB, Co at 0.5 Å, CoB at 1.7 Å, Co at 2.1 Å", "on_the_relaxed_bare_face": "each element's outermost atom lies at a depth of 0.0 Å for Co and 0.3 Å for B", "bare_work_function_eV": 4.51}, "film": {"formula": "WSi2", "space_group": "I4/mmm", "lattice_lengths_A": [3.204, 3.204, 7.795], "face": "(001)", "cells_in_the_ending": 1, "outer_planes_before_relaxing": "Si, W at 1.3 Å, Si at 2.6 Å", "on_the_relaxed_bare_face": "each element's outermost atom lies at a depth of 0.0 Å for Si and 1.2 Å for W", "note": "The lattice lengths are the unstrained crystal's, and the bare levels the strained film's.", "bare_work_function_eV": 4.57}, "fit": "6 cells of WSi₂(001) on 4 of Co₂B(101), with [100] along [10-1], in 63.8 Å² and 138 atoms; the film is strained by +2.3% and +1.3% in the plane and −0.5% along its normal", "values": {"work_of_separation_J_per_m2": 4.53, "shortest_distance_across_A": 1.99, "contact_potential_eV": 0.06}, "standard_errors": {}, "definitions": {"work_of_separation_J_per_m2": "The energy to part the interface into two relaxed slabs, with the film still strained.", "shortest_distance_across_A": "The shortest distance between an atom of the substrate and one of the film.", "contact_potential_eV": "The film's work function less the substrate's, on the bare faces that join."}, "search": ["the learned potential PET-MAD, with D3's dispersion, relaxed 32 placings, and has a work of separation of 4.29 J/m² for this one", "Co₂B ends, before relaxing and in one cell of its face, in CoB, Co at 0.5 Å, CoB at 1.7 Å, Co at 2.1 Å", "WSi₂ ends, before relaxing and in one cell of its face, in Si, W at 1.3 Å, Si at 2.6 Å", "the potential has no spin, and was given Ni in place of Co", "in the search, ferromagnetic Co₂B kept its bulk's structure throughout"], "other_endings": [], "bonding": "shortest distance across 1.99 Å (Si–B, the film's atom first); contacts within 1.17 times their covalent radii and 0.7 Å of both atoms' shortest: Si–B 4.7 per nm² at 1.99–2.12 Å, Si–Co 31.3 per nm² at 2.21–2.71 Å, W–Co 6.3 per nm² at 2.76–3.13 Å", "structure": {"cell_A": [[5.177, 3.918, 0.0], [-5.931, 7.836, 0.0], [0.0, 0.0, 35.84]], "symbols": "Co B Co Co B Co Co B Co Co B Co Co B Co Co B Co Co B Co Co B Co Co B Co Co B Co Co B Co Co B Co Co B Co Co B Co Co B Co Co B Co Co B Co Co B Co Co B Co Co B Co Co B Co Co B Co Co B Co Co B Co Co B Co Co B Co Co B Co Co B Co Si W Si Si W Si Si W Si Si W Si Si W Si Si W Si Si W Si Si W Si Si W Si Si W Si Si W Si Si W Si Si W Si Si W Si Si W Si Si W Si Si W Si Si W Si", "substrate_atoms": 84, "positions_from_the_learned_potential_A": [[-0.89, 7.54, 7.04], [-0.95, 5.44, 7.3], [1.08, 5.94, 7.56], [-0.02, 4.1, 8.64], [-2.06, 4.6, 8.91], [-1.02, 6.43, 9.17], [0.97, 5.86, 10.25], [2.01, 7.68, 10.51], [-1.13, 4.27, 10.77], [-1.13, 6.34, 11.86], [0.9, 6.85, 12.12], [0.84, 4.75, 12.38], [-1.24, 4.19, 13.46], [-0.2, 6.01, 13.72], [1.83, 6.51, 13.99], [0.73, 4.67, 15.07], [-1.31, 5.17, 15.33], [-0.27, 7.0, 15.59], [1.73, 6.43, 16.67], [-2.41, 4.34, 16.94], [-0.38, 4.84, 17.2], [-4.96, 7.54, 7.04], [0.15, 9.36, 7.3], [-2.99, 5.94, 7.56], [1.08, 8.02, 8.64], [-0.95, 8.52, 8.91], [0.08, 10.34, 9.17], [-3.1, 5.86, 10.25], [-2.06, 7.68, 10.51], [-0.02, 8.19, 10.77], [-0.02, 10.26, 11.86], [-3.17, 6.85, 12.12], [-3.24, 4.75, 12.38], [-0.13, 8.11, 13.46], [-4.27, 6.01, 13.72], [-2.24, 6.51, 13.99], [-3.34, 4.67, 15.07], [-0.2, 9.09, 15.33], [-4.34, 7.0, 15.59], [-2.34, 6.43, 16.67], [-1.31, 8.25, 16.94], [0.73, 8.76, 17.2], [2.08, 3.62, 7.04], [2.01, 1.52, 7.3], [-1.88, 9.86, 7.56], [-2.99, 8.02, 8.64], [0.9, 0.68, 8.91], [1.94, 2.51, 9.17], [-1.99, 9.78, 10.25], [4.98, 3.77, 10.51], [-4.1, 8.19, 10.77], [1.83, 2.43, 11.86], [3.87, 2.93, 12.12], [-2.13, 8.67, 12.38], [-4.2, 8.11, 13.46], [2.76, 2.09, 13.72], [-1.13, 10.43, 13.99], [-2.24, 8.59, 15.07], [1.66, 1.26, 15.33], [2.7, 3.08, 15.59], [-1.24, 10.35, 16.67], [0.55, 0.42, 16.94], [-3.34, 8.76, 17.2], [-1.99, 3.62, 7.04], [3.12, 5.44, 7.3], [-0.02, 2.02, 7.56], [4.05, 4.1, 8.64], [2.01, 4.6, 8.91], [3.05, 6.43, 9.17], [-0.13, 1.94, 10.25], [0.9, 3.77, 10.51], [2.94, 4.27, 10.77], [2.94, 6.34, 11.86], [-0.2, 2.93, 12.12], [-0.27, 0.83, 12.38], [2.83, 4.19, 13.46], [-1.31, 2.09, 13.72], [0.73, 2.59, 13.99], [-0.38, 0.75, 15.07], [2.76, 5.17, 15.33], [-1.38, 3.08, 15.59], [0.62, 2.51, 16.67], [1.66, 4.34, 16.94], [3.69, 4.84, 17.2], [-2.46, 4.99, 28.8], [0.43, 9.24, 27.57], [-2.46, 4.99, 26.31], [0.43, 9.24, 25.02], [-2.46, 4.99, 23.75], [0.43, 9.24, 22.47], [-2.46, 4.99, 21.19], [0.44, 9.19, 19.94], [-2.41, 5.04, 18.76], [-0.48, 2.38, 28.8], [2.41, 6.63, 27.57], [-0.48, 2.38, 26.31], [2.41, 6.62, 25.02], [-0.49, 2.38, 23.75], [2.4, 6.62, 22.45], [-0.48, 2.38, 21.15], [2.41, 6.63, 19.89], [-0.45, 2.46, 18.63], [-4.44, 7.6, 28.8], [4.39, 4.01, 27.57], [-4.44, 7.6, 26.31], [4.39, 4.01, 25.02], [-4.44, 7.61, 23.75], [4.41, 4.02, 22.44], [-4.44, 7.59, 21.05], [4.41, 4.01, 19.88], [-4.36, 6.98, 18.19], [0.13, 6.95, 28.8], [-2.16, 7.28, 27.57], [0.13, 6.95, 26.31], [-2.16, 7.28, 25.02], [0.13, 6.95, 23.75], [-2.16, 7.28, 22.43], [0.11, 6.95, 21.11], [-2.17, 7.3, 19.83], [0.03, 6.87, 18.39], [2.1, 4.34, 28.8], [-0.18, 4.67, 27.57], [2.1, 4.34, 26.31], [-0.18, 4.67, 25.02], [2.1, 4.34, 23.75], [-0.18, 4.67, 22.47], [2.12, 4.31, 21.2], [-0.18, 4.69, 19.96], [2.11, 4.3, 18.81], [-1.85, 9.56, 28.8], [1.8, 2.05, 27.57], [-1.85, 9.56, 26.31], [1.8, 2.05, 25.02], [-1.85, 9.56, 23.75], [1.79, 2.04, 22.45], [-1.84, 9.58, 21.17], [1.8, 2.06, 19.92], [-1.85, 9.63, 18.7]], "relaxed_positions_A": [[-0.89, 7.54, 7.04], [-0.95, 5.44, 7.3], [1.08, 5.94, 7.56], [-0.02, 4.1, 8.64], [-2.06, 4.6, 8.91], [-1.02, 6.43, 9.17], [0.97, 5.86, 10.25], [2.01, 7.68, 10.51], [-1.13, 4.27, 10.77], [-1.13, 6.34, 11.86], [0.9, 6.85, 12.12], [0.84, 4.75, 12.38], [-1.24, 4.17, 13.46], [-0.2, 6.02, 13.72], [1.85, 6.52, 13.98], [0.73, 4.67, 14.99], [-1.29, 5.16, 15.36], [-0.26, 6.99, 15.61], [1.74, 6.49, 16.75], [-2.34, 4.37, 16.7], [-0.29, 4.83, 17.17], [-4.96, 7.54, 7.04], [0.15, 9.36, 7.3], [-2.99, 5.94, 7.56], [1.08, 8.02, 8.64], [-0.95, 8.52, 8.91], [0.08, 10.34, 9.17], [-3.1, 5.86, 10.25], [-2.06, 7.68, 10.51], [-0.02, 8.19, 10.77], [-0.02, 10.26, 11.86], [-3.17, 6.85, 12.12], [-3.24, 4.75, 12.38], [-0.13, 8.11, 13.47], [-4.26, 6.02, 13.72], [-2.22, 6.51, 14.0], [-3.33, 4.65, 15.02], [-0.19, 9.09, 15.39], [-4.31, 6.98, 15.6], [-2.28, 6.46, 16.86], [-1.28, 8.32, 16.87], [0.76, 8.73, 17.19], [2.08, 3.62, 7.04], [2.01, 1.52, 7.3], [-1.88, 9.86, 7.56], [-2.99, 8.02, 8.64], [0.9, 0.68, 8.91], [1.94, 2.51, 9.17], [-1.99, 9.78, 10.25], [4.98, 3.77, 10.51], [-4.1, 8.19, 10.77], [1.83, 2.43, 11.86], [3.87, 2.93, 12.12], [-2.13, 8.67, 12.38], [-4.2, 8.11, 13.49], [2.79, 2.1, 13.71], [-1.11, 10.43, 14.0], [-2.22, 8.58, 15.09], [1.69, 1.24, 15.43], [2.76, 3.06, 15.55], [-1.19, 10.41, 16.74], [0.55, 0.53, 16.96], [-3.32, 8.71, 17.31], [-1.99, 3.62, 7.04], [3.12, 5.44, 7.3], [-0.02, 2.02, 7.56], [4.05, 4.1, 8.64], [2.01, 4.6, 8.91], [3.05, 6.43, 9.17], [-0.13, 1.94, 10.25], [0.9, 3.77, 10.51], [2.94, 4.27, 10.77], [2.94, 6.34, 11.86], [-0.2, 2.93, 12.12], [-0.27, 0.83, 12.38], [2.85, 4.19, 13.46], [-1.29, 2.08, 13.73], [0.75, 2.57, 13.99], [-0.35, 0.74, 15.1], [2.78, 5.19, 15.36], [-1.31, 3.04, 15.6], [0.74, 2.54, 16.73], [1.73, 4.41, 16.64], [3.66, 4.94, 17.29], [-2.52, 4.98, 28.78], [0.38, 9.23, 27.55], [-2.52, 4.98, 26.29], [0.38, 9.23, 25.0], [-2.52, 4.98, 23.73], [0.38, 9.23, 22.45], [-2.53, 4.98, 21.14], [0.38, 9.19, 19.92], [-2.46, 4.97, 18.65], [-0.54, 2.37, 28.78], [2.35, 6.62, 27.55], [-0.54, 2.37, 26.29], [2.35, 6.62, 25.0], [-0.54, 2.37, 23.73], [2.35, 6.61, 22.42], [-0.56, 2.38, 21.12], [2.35, 6.6, 19.81], [-0.5, 2.54, 18.6], [-4.49, 7.59, 28.78], [4.33, 4.0, 27.55], [-4.49, 7.59, 26.29], [4.33, 4.0, 25.0], [-4.49, 7.6, 23.73], [4.35, 4.01, 22.42], [-4.52, 7.58, 21.04], [4.34, 4.0, 19.84], [-4.36, 6.93, 18.14], [0.07, 6.94, 28.78], [-2.21, 7.27, 27.55], [0.07, 6.94, 26.29], [-2.21, 7.27, 25.0], [0.07, 6.94, 23.73], [-2.22, 7.27, 22.42], [0.07, 6.94, 21.08], [-2.23, 7.28, 19.8], [-0.12, 6.88, 18.29], [2.05, 4.33, 28.78], [-0.24, 4.66, 27.55], [2.05, 4.33, 26.29], [-0.23, 4.66, 25.0], [2.05, 4.33, 23.73], [-0.23, 4.66, 22.45], [2.08, 4.3, 21.13], [-0.24, 4.69, 19.93], [1.89, 4.26, 18.62], [-1.9, 9.55, 28.78], [1.74, 2.05, 27.55], [-1.9, 9.55, 26.29], [1.74, 2.04, 25.0], [-1.91, 9.56, 23.73], [1.73, 2.04, 22.42], [-1.89, 9.57, 21.15], [1.71, 2.06, 19.84], [-1.87, 9.62, 18.71]], "largest_force_eV_per_A": 0.056}, "run_times": ["structure search with the learned potential PET-MAD and D3 (138 atoms): 261 s on 16 vCPUs (AMD EPYC).", "r²SCAN+rVV10 relaxation of a slab in our DFT code, 3 runs (54 to 138 atoms): 40 to 1,856 s each on 16 vCPUs (AMD EPYC).", "r²SCAN+rVV10 single point of a slab in our DFT code (138 atoms): 797 s on 60 vCPUs (AMD EPYC).", "r²SCAN+rVV10 single point of a slab in our DFT code, 2 runs (54 to 84 atoms): 19 to 338 s each on 16 vCPUs (AMD EPYC)."]}